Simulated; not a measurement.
{"formula": "GdRu2SiC", "space_group": "Cmcm", "property": "dilute substitutional solute", "of": {"solute": "Mo"}, "method": {"name": "r²SCAN supercell, relaxed in a fixed cell and corrected for its strain", "program": "dft", "known_error": "In pure non-magnetic metals, plain r²SCAN missed 22 measured heats of solution by 0.13 eV on average and up to 0.5, 32 changes of volume by 0.6 Å³ and up to 3.8, with transition metals' the worst, and 18 bindings with a vacancy by 0.07 eV and up to 0.2, and all three heats at saturation were 0.3 to 0.7 eV too high; no compound was checked; no magnet was checked in this functional."}, "notes": ["The remaining notes are on the crystal's structure and ground state.", "r²SCAN can choose the wrong magnetic order in a metal."], "caution": "Some of these results are doubtful; see the notes after them.", "values": {"replaces": "Si", "heat_of_solution_from_its_element_eV": 0.06, "chemical_potential_of_the_replaced_atom_for_that_heat_from_its_element_eV": -2.25, "heat_of_solution_at_saturation_eV": 0.21, "change_of_volume_Å3_per_solute_atom": 5.9}, "structure": {"cell": {"a": 3.835, "b": 11.052, "c": 7.133}, "sites": [["Gd", "4c", 0, 0.4509, 0.25], ["Ru", "8f", 0, 0.1642, 0.0574], ["Si", "4c", 0, 0.7297, 0.25], ["C", "4a", 0, 0, 0]], "relaxed_in": "r²SCAN", "starting_structure": "a measured one from the Crystallography Open Database"}, "ground_state": {"method": "r²SCAN", "program": "dft", "energy_above_hull_meV_per_atom": 0, "magnetic_order": "antiferromagnetic"}, "notes_on_the_results": {"notes": ["One atom of Mo took the place of one of Si or Ru or Gd or C in an antiferromagnetic supercell of 80 atoms that repeats every 10.7 Å, and the atoms were relaxed in the fixed cell. Each of four unlike sites was calculated.", "Its heat of solution on Si is 0.06 eV, counted from bcc Mo (space group Im-3m). That is for the growth of the host that favours the solute most, with a chemical potential, counted from the element at 0 K, of −2.25 eV for Si, in equilibrium with elemental Ru, solid GdRu₂ (structure by analogy) and solid Gd₇Ru₄C₉ (structure by analogy). The heat would be 0.11 eV on Ru, 2.16 eV on Gd and 4.12 eV on C, in the growth that favours each. So those differences needn't be site preferences. The Mo prefers the site of Si to that of Ru by 0.50 eV where the host is grown poorest in Si, the site of Ru to that of Si by 0.71 eV where it is poorest in Ru, the site of Ru to that of Si by 0.35 eV where it is poorest in Gd, and the site of Si to that of Ru by 0.22 eV where it is poorest in C. At saturation the heat on Si is 0.21 eV, with chemical potentials, counted from the elements at 0 K, of −0.12 eV for Mo and −2.22 eV for Si, in equilibrium with solid Gd₂Mo₂C₃ from the Materials Project, solid GdRu₂ (structure by analogy), solid MoRu₃ from the Materials Project and solid Gd₇Ru₄C₉ (structure by analogy). That heat depends on how stable solid GdRu₂ and solid Gd₇Ru₄C₉ really are, for which only a predicted structure was used. The higher the heat at saturation, the less dissolves.", "With the Mo on Si, relaxing moves the nearest atoms: 6 Ru by 0.03 Å outwards on average. The Mo ends 0.05 Å off the site, and as nearest neighbours has 6 Ru at 2.48 to 2.51 Å. By the cell's stress and the host's bulk modulus, each atom of Mo would swell the crystal by 5.9 Å³, or 39% of a mean atom's volume. For the fixed cell's strain, 0.01 eV has been taken off its energy there. The Mo has next to no moment.", "On Ru the Mo would change the volume by +3.1 Å³, has next to no moment, and has 1 C at 1.96 Å. On Gd it would change the volume by −7.7 Å³, has a moment of 0.92 μB, and has 4 C at 2.40 to 2.45 Å, 3 Si at 2.71 to 3.40 Å and 8 Ru at 3.09 to 3.26 Å. On C it would change the volume by +13.7 Å³, ends 0.93 Å off the site, has next to no moment, and has 3 Ru at 2.35 to 2.73 Å, 1 C at 2.41 Å and 2 Gd at 2.62 Å.", "No site between the atoms was calculated. Each cell was relaxed again after the Mo had been pushed 0.3 Å off its place, so that no symmetry could hold it. That lowered the cell's energy by 0.81 eV for the lone Mo on C, and the results above are for that form. A lower form may still have been missed. Zero-point motion and the entropy of vibrations are left out."]}, "run_times": {"this_property": ["Choice of a supercell: 2 s on 16 vCPUs (AMD EPYC).", "r²SCAN single point, 15 runs (spin-polarised): from 55 s (80 atoms, 12 k-points) to 17 min (80 atoms, 120 k-points) on 16 vCPUs, summing to 55 min.", "r²SCAN single point, 3 runs (80 atoms, 120 k-points, spin-polarised): 12 to 16 min each on 32 vCPUs (Intel Xeon), summing to 41 min.", "r²SCAN relaxation in a fixed cell, 14 runs (80 atoms, 12 k-points, spin-polarised): from 79 s (4 steps) to 16 min (12 steps) on 16 vCPUs, summing to 72 min.", "Together these used 55 vCPU-hours.", "Its runs, timed or not, include those on the perfect crystal, but not any shared ones behind its elements' energies and its competing phases."]}}